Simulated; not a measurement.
{"material": "amorphous Si₇₆La₂₄ oxynitride with 66% N", "family": "silicate glasses and oxynitrides", "design": {"base": "Si", "second": "La", "second_percent": 24, "third": null, "third_percent": 0, "fourth": null, "fourth_percent": 0, "nitrogen": 66}, "nominal_atomic_percent": {"La": 9.94, "N": 38.65, "O": 19.91, "Si": 31.49}, "method": "One cell of this glass, which learned potentials quenched from the melt and DFT then relaxed. One cell's values scatter about the glass's. Springs kept the hot anions from pairing. So fast a quench leaves more disorder than a real glass has, and the composition may really crystallise or unmix. VASP then calculated the cells in r²SCAN+rVV10 at one k-point, without spin. A cell counts as relaxed if no force is over 0.15 eV/Å. A learned potential proposes how the ions follow a strain or a field, and directions in which it slides are pinned. That can leave one cell's modulus a fifth too high. The moduli are Voigt's averages, an upper bound. Neighbours are counted within 1.32 times the cation's usual distance to its three nearest anions, and their means are over the cations. The mean bond length averages each kind of bond's median. The formation energy is from the elements' crystals and molecules, whose runs had their own cutoff and k-meshes, with no correction. The electrons' responses are plain r²SCAN's. The spectrum is of independent electrons on a finer mesh, with the empty bands raised by HSE06's shift. Tauc's line is fitted where α is 30,000 to 200,000 per cm, and no gap is given where it ends well below the cells' lowest transitions. The index is at 633 nm, from ε∞ in a finite field, with that spectrum's dispersion.", "check_against_measurements": {"summary": "Against measurements on dense films and bulk glasses of oxides and oxynitrides, this method's mean error, and its root-mean-square error in a change, were: density 1% low and 5% (45 cases); Young's modulus 18% low and 21% (29 cases); index 1% high and 3% (34 cases); dielectric constant κ 3% low and 37% (76 cases); Tauc gap 13% low and 23% (31 cases, and 1 with no value). Over amorphous materials of all sorts, they were 1% high and 2% for 50 bond lengths, and 1% high and 13% for 53 coordination numbers. No formation energy or thermal conductivity was compared.", "properties": {"density": {"bar": "met", "least_change_taken_as_resolved": "12%"}, "Young's modulus": {"bar": "missed, with an error in a change of 21% (23% among films), against a bar of 11% and 64% for predicting no change", "least_change_taken_as_resolved": "26%"}, "refractive index": {"bar": "missed, with an error in a change of 4.1% among films, against a bar of 3.5% and 19% for predicting no change", "least_change_taken_as_resolved": "7%"}, "dielectric constant κ": {"bar": "missed, with an error in a change of 37% (45% among films), against a bar of 15% and 90% for predicting no change", "least_change_taken_as_resolved": "45%"}, "Tauc gap": {"bar": "missed, with an error in a change of 23%, against a bar of 9% and 39% for predicting no change", "least_change_taken_as_resolved": "26%"}, "mean bond length": {"bar": "missed, with an error in a change of 2.7% among films, against a bar of 2% and 22% for predicting no change", "least_change_taken_as_resolved": "4%"}, "mean coordination number": {"bar": "missed, with an error in a change of 13% (15% among films), against a bar of 10% and 69% for predicting no change", "least_change_taken_as_resolved": "17%"}}}, "atoms_in_the_cell": {"La": 10, "N": 40, "O": 21, "Si": 33}, "density_g_per_cm3": 3.903, "youngs_modulus_gpa": 138.238, "mean_coordination": 4.674, "mean_bond_length_angstrom": 2.031, "formation_energy_ev_per_atom": -1.854, "bulk_modulus_gpa": 110.143, "shear_modulus_gpa": 53.547, "failures": [], "structure_from_the_learned_potential": {"cubic_cell_side_angstrom": 11.11, "positions_angstrom": {"La": [[2.719, 6.166, 7.211], [0.236, 3.568, 9.075], [7.937, 7.686, 9.445], [5.197, 2.455, 7.158], [4.578, 9.803, 4.466], [6.982, 0.536, 2.237], [8.371, 8.412, 5.455], [4.986, 9.268, 0.509], [4.962, 6.39, 4.453], [2.096, 0.934, 1.407]], "N": [[6.658, 2.804, 9.698], [5.89, 2.693, 1.386], [6.954, 10.999, 5.579], [0.204, 9.193, 4.337], [7.735, 4.938, 0.266], [7.205, 5.501, 8.584], [4.574, 4.474, 8.1], [10.531, 2.65, 6.98], [2.557, 5.173, 9.766], [9.229, 2.178, 2.013], [9.597, 5.118, 5.753], [6.808, 7.496, 0.889], [8.907, 8.106, 3.082], [4.057, 2.711, 10.192], [9.973, 5.029, 1.931], [2.702, 1.848, 7.783], [6.227, 4.718, 5.991], [5.995, 0.569, 10.849], [2.061, 10.104, 10.664], [5.383, 5.169, 10.665], [9.964, 6.054, 10.173], [8.427, 9.888, 1.12], [5.044, 6.971, 7.235], [0.868, 0.397, 6.015], [9.52, 0.408, 4.367], [8.091, 2.555, 5.717], [8.771, 1.045, 10.035], [0.102, 9.017, 1.422], [2.776, 7.763, 0.208], [10.695, 0.496, 0.34], [0.607, 0.826, 3.206], [3.736, 1.193, 5.397], [9.811, 7.374, 7.633], [9.947, 3.39, 10.831], [7.638, 4.138, 3.407], [1.088, 7.453, 9.537], [0.564, 7.03, 3.194], [6.197, 9.483, 2.561], [5.631, 2.902, 4.08], [2.994, 7.94, 4.831]], "O": [[5.633, 5.301, 2.241], [9.284, 0.26, 6.882], [2.758, 9.771, 2.11], [1.161, 5.675, 0.886], [0.04, 0.586, 8.604], [0.352, 5.546, 7.856], [4.494, 0.657, 2.872], [1.561, 2.039, 10.373], [1.663, 2.914, 5.444], [6.671, 0.597, 8.174], [10.078, 3.103, 4.078], [1.176, 4.427, 3.227], [9.994, 9.622, 10.042], [5.636, 8.561, 9.462], [5.081, 9.794, 7.138], [6.282, 8.083, 4.953], [0.71, 6.898, 5.84], [7.578, 9.22, 7.624], [3.099, 2.834, 3.244], [3.217, 8.551, 8.452], [3.132, 4.952, 5.026]], "Si": [[4.103, 4.522, 9.755], [10.736, 0.993, 7.073], [10.506, 6.19, 6.595], [9.638, 3.473, 5.834], [10.775, 6.781, 8.927], [7.63, 8.623, 2.003], [10.011, 9.947, 0.629], [5.897, 5.488, 7.5], [1.908, 6.378, 10.745], [10.189, 0.114, 9.794], [1.35, 7.8, 4.571], [8.362, 0.814, 5.61], [2.235, 1.521, 6.135], [9.456, 4.952, 0.221], [6.135, 3.738, 2.599], [4.85, 8.42, 8.064], [7.135, 1.126, 9.672], [9.603, 1.881, 0.316], [6.365, 5.879, 0.818], [4.257, 1.863, 3.926], [0.452, 5.579, 2.345], [0.171, 10.887, 4.525], [6.623, 10.405, 7.142], [2.262, 3.847, 4.264], [6.977, 3.646, 4.956], [1.821, 9.077, 0.988], [2.257, 8.683, 9.78], [9.162, 3.816, 2.789], [10.578, 8.34, 2.921], [5.531, 2.232, 10.963], [2.788, 1.98, 9.391], [10.208, 1.555, 3.303], [6.887, 4.506, 9.906]]}}, "structure_relaxed_by_dft": {"cubic_cell_side_angstrom": 11.097, "positions_angstrom": {"La": [[2.713, 6.173, 7.241], [0.24, 3.536, 9.054], [7.94, 7.693, 9.449], [5.181, 2.449, 7.143], [4.55, 9.808, 4.45], [6.982, 0.551, 2.274], [8.372, 8.366, 5.453], [4.979, 9.299, 0.493], [4.945, 6.384, 4.459], [2.113, 0.951, 1.428]], "N": [[6.66, 2.809, 9.677], [5.923, 2.682, 1.384], [6.919, 11.004, 5.557], [0.196, 9.172, 4.333], [7.732, 4.96, 0.26], [7.203, 5.514, 8.569], [4.572, 4.482, 8.087], [10.513, 2.639, 6.972], [2.546, 5.145, 9.746], [9.218, 2.185, 2.006], [9.583, 5.113, 5.728], [6.786, 7.502, 0.889], [8.893, 8.089, 3.074], [4.051, 2.705, 10.189], [9.964, 5.03, 1.93], [2.663, 1.867, 7.783], [6.221, 4.736, 5.978], [5.989, 0.567, 10.823], [2.096, 10.1, 10.666], [5.379, 5.154, 10.648], [9.973, 6.056, 10.167], [8.418, 9.879, 1.121], [5.047, 6.978, 7.218], [0.86, 0.377, 6.011], [9.495, 0.407, 4.357], [8.073, 2.55, 5.707], [8.767, 1.048, 10.012], [0.11, 9.004, 1.419], [2.77, 7.745, 0.215], [10.681, 0.493, 0.338], [0.598, 0.818, 3.2], [3.727, 1.183, 5.394], [9.806, 7.365, 7.615], [9.938, 3.39, 10.819], [7.628, 4.129, 3.404], [1.111, 7.426, 9.5], [0.572, 7.022, 3.181], [6.185, 9.486, 2.552], [5.621, 2.896, 4.081], [3.004, 7.928, 4.824]], "O": [[5.61, 5.294, 2.238], [9.262, 0.248, 6.868], [2.762, 9.768, 2.134], [1.182, 5.644, 0.893], [0.043, 0.58, 8.592], [0.345, 5.512, 7.833], [4.474, 0.675, 2.856], [1.559, 2.014, 10.387], [1.64, 2.888, 5.437], [6.66, 0.598, 8.15], [10.066, 3.095, 4.078], [1.155, 4.419, 3.246], [9.993, 9.594, 10.031], [5.645, 8.56, 9.448], [5.062, 9.801, 7.132], [6.274, 8.081, 4.942], [0.718, 6.876, 5.823], [7.563, 9.207, 7.6], [3.091, 2.846, 3.246], [3.224, 8.544, 8.451], [3.116, 4.935, 5.058]], "Si": [[4.095, 4.502, 9.74], [10.716, 0.981, 7.06], [10.499, 6.176, 6.576], [9.622, 3.467, 5.829], [10.772, 6.767, 8.906], [7.615, 8.614, 2.002], [10.006, 9.939, 0.642], [5.889, 5.496, 7.489], [1.911, 6.351, 10.73], [10.183, 0.105, 9.783], [1.355, 7.787, 4.56], [8.339, 0.813, 5.6], [2.224, 1.503, 6.137], [9.453, 4.952, 0.218], [6.129, 3.734, 2.596], [4.847, 8.417, 8.049], [7.135, 1.137, 9.645], [9.595, 1.881, 0.312], [6.349, 5.882, 0.81], [4.247, 1.87, 3.93], [0.451, 5.568, 2.346], [0.157, 10.868, 4.52], [6.609, 10.4, 7.111], [2.241, 3.841, 4.276], [6.969, 3.654, 4.956], [1.832, 9.066, 1.002], [2.257, 8.671, 9.78], [9.153, 3.823, 2.791], [10.564, 8.325, 2.915], [5.532, 2.236, 10.949], [2.791, 1.929, 9.401], [10.19, 1.549, 3.293], [6.89, 4.513, 9.886]]}}, "run_times": ["melt and quench on the learned potential PET-MAD-S 1.6 (with VASP's single points, to correct its pressure), 6 runs (99 to 104 atoms): 3,523 to 9,065 s each on 4 vCPUs (AMD EPYC, Intel Xeon).", "r²SCAN+rVV10 relaxation in VASP, 6 runs (99 to 104 atoms): 258 to 1,079 s each on 16 vCPUs (AMD EPYC, Intel Xeon).", "r²SCAN response to a field in VASP, 4 runs (99 to 101 atoms): 1,915 to 2,732 s each on 16 vCPUs (AMD EPYC).", "r²SCAN+rVV10 force constants in VASP, 4 runs (99 to 101 atoms): 719 to 1,034 s each on 16 vCPUs (AMD EPYC).", "r²SCAN+rVV10 elastic constants in VASP, 6 runs (99 to 104 atoms): 800 to 1,366 s each on 16 vCPUs (AMD EPYC, Intel Xeon).", "HSE06 levels in VASP, 4 runs (99 to 101 atoms): 146 to 227 s each on 16 vCPUs (AMD EPYC, Intel Xeon).", "r²SCAN optical spectrum in VASP, 4 runs (99 to 101 atoms): 506 to 1,023 s each on 16 vCPUs (AMD EPYC, Intel Xeon)."]}